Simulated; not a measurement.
{"formula": "La2IrAgAl", "space_group": "P2_1/m", "property": "orbital make-up of the electronic states", "method": {"name": "r²SCAN, with Löwdin's projections of the states", "program": "our DFT code", "known_error": "In our tests on 61 crystals, our DFT code and VASP agreed within 0.05 eV on a centre and 1 point on a share nine times in ten, but another choice of orbitals often changes a share by 10 to 60% of itself, and typically moves a centre by 0.1 eV, or by 0.3 for an early metal's d and 0.7 for a metal's p."}, "notes": ["Our DFT code projects the states on free atoms' orbitals, made orthogonal by Löwdin's method, and our own script averages over energy, so counts and shares are approximate.", "A shell's centre is the mean energy of the middle 80% of its filled states, over all its element's atoms, and its marks are the means around their 10% and 90% points. Its count includes its share of the bonds, so a formally empty shell has one too.", "Energies are from the Fermi level, and states are counted down to −12 eV, or −17 for La 5d and Al 3p. A shell may have gaps between its marks, so its centre is a mean and needn't be a level. Weight in a distant band can pull a mark far out, and the centre too.", "Densities of states are of both spins, and are converged to about 5%, except beside narrow peaks and in dips. Those at the Fermi level are averaged over about 0.1 eV, so beside a steep edge they take in its tail.", "The rest of the states lies in shells that aren't named, such as most elements' outer s, or in no orbital, as between the atoms. Most metals' empty p shells aren't projected on, so their neighbours' counts and shares take in part of that weight.", "The d shell of La is wide enough to take in part of the neighbours' states, so its weight in the filled states and at the Fermi level can be too high.", "The f shell of La is empty in the free atom, so its count is mixed in from other states, and its weight in the filled states and at the Fermi level depends much on the projection.", "These states are calculated without spin–orbit coupling, which would split Ir 5d."], "values": {"filled_shells": {"La 5d": {"electrons_per_atom": 2.2, "centre_eV": -2.23, "lower_mark_eV": -4.9, "upper_mark_eV": -0.3}, "La 4f": {"electrons_per_atom": 0.2, "centre_eV": -1.93, "lower_mark_eV": -4.0, "upper_mark_eV": -0.2}, "Ir 5d": {"electrons_per_atom": 8.0, "centre_eV": -2.72, "lower_mark_eV": -3.9, "upper_mark_eV": -1.6}, "Ag 4d": {"electrons_per_atom": 9.7, "centre_eV": -5.32, "lower_mark_eV": -5.7, "upper_mark_eV": -4.8}, "Al 3p": {"electrons_per_atom": 2.2, "centre_eV": -2.67, "lower_mark_eV": -5.7, "upper_mark_eV": -0.3}}, "states_at_the_fermi_level_per_eV_per_atom": 0.74, "mean_states_per_eV_per_atom_in_ranges_from_the_fermi_level": {"−1.5 to 0 eV": 0.54, "−0.3 to 0 eV": 0.69, "0 to 0.3 eV": 0.74, "0 to 1.5 eV": 0.82}, "shares_at_the_fermi_level_percent": {"La 5d": 49, "Al 3p": 20, "Ir 5d": 8, "La 4f": 5, "Ag 4d": 1, "the rest": 18}, "states_at_the_fermi_level_per_eV_per_atom_of_its_element": {"La 5d": 0.9, "La 4f": 0.094, "Ir 5d": 0.28, "Ag 4d": 0.05, "Al 3p": 0.72}}, "structure": {"cell": {"a": 7.658, "b": 4.477, "c": 7.74, "beta": 110.65}, "sites": [["La", "2e", 0.1141, 0.25, 0.3437], ["La", "2e", 0.2815, 0.25, 0.9606], ["Ir", "2e", 0.868, 0.25, 0.8919], ["Ag", "2e", 0.652, 0.25, 0.3471], ["Al", "2e", 0.5493, 0.25, 0.6559]], "relaxed_in": "r²SCAN", "starting_structure": "a calculated one from the Alexandria database"}, "ground_state": {"method": "r²SCAN", "program": "our DFT code", "energy_above_hull_meV_per_atom": 64, "magnetic_order": "none"}, "notes_on_the_results": {"notes": ["Within 1.5 eV of the Fermi level the density of states, per eV and atom and averaged over about 0.1 eV, is highest (1.12) at +1.40 eV. Within 1.5 eV of the Fermi level it is lowest (0.38) at −1.05 eV."]}, "run_times": {"this_property": ["Our DFT code, r²SCAN single point with density of states (10 atoms, 200 k-points, 1,215-point k-mesh for the density of states): 48 s on 16 vCPUs (AMD EPYC)."]}}